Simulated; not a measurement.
{"formula": "Y3Ir2PdIn2Sn", "space_group": "Amm2", "property": "relaxed structure and formation energy", "method": {"name": "r²SCAN", "program": "dft", "known_error": "On alloys and other crystals with few anions or none in our tests, it missed measured formation enthalpies by 0.05 eV per atom and volumes by 1.5% on average. Its competing phases and elements may have used any of our builds. Put on one zero, their energies agreed within 0.13 meV per atom in nine of ten, but about one magnetic run in fifty ended in another state."}, "notes": ["A learned potential took the relaxation's first steps, and DFT finished it. No distortion of lower symmetry was looked for, except any that an order of spins or orbitals brings, so the crystal may be unstable against one.", "The values with spin–orbit coupling rest on a further run, with no atom moved. All the others leave it out.", "The hull is built from a list of measured and predicted phases of these elements, in the same method. Most of those were relaxed by a learned potential and then loosely by DFT, which in a few left the potential's cell as it was.", "In our tests the cohesive energies of 22 transition metals missed by 0.4 eV per atom on average, and a compound carries its elements' errors in proportion.", "The states at the Fermi level are averaged over about 0.1 eV.", "A label such as Y1 counts that element's sites, in the structure's order.", "Our list of phases has no other structure of this formula, so none was compared.", "r²SCAN puts grey tin, the reference for Sn, about 0.1 eV per atom too far below white tin, the metal (against the real difference in Mehl et al., arXiv:2010.07168). So a metal's formation energy can be about 0.1 eV too high for each Sn atom, as our fit to measured intermetallics also finds, with a wide scatter. That changes its energy above the hull only where elemental Sn is a competing phase."], "values": {"formation_energy_eV_per_atom": -0.869, "energy_above_hull_meV_per_atom": 8, "cohesive_energy_eV_per_atom": 5.18, "band_gap_eV": 0.0, "states_at_fermi_level_per_eV_per_atom": 0.7, "unenhanced_sommerfeld_coefficient_mJ_per_K2_per_mol_of_atoms": 1.65, "density_g_per_cm3": 9.59, "volume_Å3_per_atom": 21.28, "magnetic_order": "none", "formation_energy_with_spin_orbit_eV_per_atom": -0.862, "band_gap_with_spin_orbit_eV": 0.0, "states_at_fermi_level_with_spin_orbit_per_eV_per_atom": 0.68, "dimensions_of_bonding": 3, "is_polar": true, "nearest_neighbours_Å": {"Pd–Sn": 2.73, "Pd–In": 2.77, "Ir–Sn": 2.81, "Y–Ir": 2.98}, "neighbours": {"Y1": "4 Ir at 2.98 Å, 1 Pd at 3.14 Å, 2 Sn at 3.16 Å and 4 In at 3.34 Å", "Y2": "4 Ir (2 at 2.98 and 2 at 3.02 Å), 1 Pd at 3.10 Å, 4 In (2 at 3.14 and 2 at 3.34 Å) and 2 Sn at 3.34 Å", "Ir": "1 Sn at 2.81 Å, 2 In at 2.85 Å and 6 Y (4 at 2.98 and 2 at 3.02 Å)", "Pd": "2 Sn at 2.73 Å, 4 In at 2.77 Å and 3 Y (2 at 3.10 and 1 at 3.14 Å)", "In": "2 Pd at 2.77 Å, 2 Ir at 2.85 Å and 6 Y (2 at 3.14 and 4 at 3.34 Å)", "Sn": "2 Pd at 2.73 Å, 2 Ir at 2.81 Å and 6 Y (2 at 3.16 and 4 at 3.34 Å)"}, "shortest_distances_of_other_pairs_Å": {"In–Sn": 3.4, "In–In": 3.41, "Y–Y": 3.87, "Ir–Ir": 3.87, "Pd–Pd": 3.87, "Sn–Sn": 3.87}, "lowest_mixture_of_other_formulas": [{"formula": "Y3Ir2PdIn3", "space_group": "P-62m", "share_of_atoms": 0.667, "formation_energy_eV_per_atom": -0.844, "structure_is_from": "OQMD"}, {"formula": "Y3IrPd2Sn3", "space_group": "P-62m", "share_of_atoms": 0.167, "formation_energy_eV_per_atom": -0.976, "structure_is_from": "OQMD"}, {"formula": "YIrSn", "space_group": "P-62m", "share_of_atoms": 0.167, "formation_energy_eV_per_atom": -0.91, "structure_is_by_analogy": true}], "energy_above_that_mixture_meV_per_atom": 8}, "structure": {"cell": {"a": 3.872, "b": 13.085, "c": 7.558}, "sites": [["Y", "2a", 0, 0, 0], ["Y", "4d", 0, 0.206, 0.3831], ["Ir", "4e", 0.5, 0.1646, 0.0916], ["Pd", "2a", 0, 0, 0.585], ["In", "4e", 0.5, 0.1303, 0.719], ["Sn", "2b", 0.5, 0, 0.3298]], "relaxed_in": "r²SCAN", "before_relaxation": {"source": "a calculated one from the Open Quantum Materials Database", "space_group": "Amm2", "cell": {"a": 3.931, "b": 13.12, "c": 7.57}, "sites": [["Y", "2a", 0, 0, 0], ["Y", "4d", 0, 0.2062, 0.3809], ["Ir", "4e", 0.5, 0.1651, 0.0905], ["Pd", "2a", 0, 0, 0.5827], ["In", "4e", 0.5, 0.1296, 0.7177], ["Sn", "2b", 0.5, 0, 0.3283]]}}, "notes_on_the_results": {"notes": ["The formation energy is relative to hcp Y (ferromagnetic in r²SCAN, unlike the real metal; the moments lower that metal by about 40 meV per Y atom), fcc Ir, fcc Pd (ferromagnetic in r²SCAN, unlike the real metal; the moments lower that metal by about 10 meV per Pd atom), tetragonal In and grey Sn.", "No lower state came from starting with parallel or opposed spins."]}, "run_times": {"relaxation_and_ground_state": ["The learned potential PET-MAD, first guess at the structure, which DFT may not use (9 atoms): 14 s on 4 vCPUs (AMD EPYC).", "r²SCAN single point, 9 runs (9 atoms): from 15 s (54 k-points, spin-polarised) to 39 s (480 k-points) on 4 vCPUs (AMD EPYC), summing to 3.7 min.", "r²SCAN single point, 3 runs (18 atoms, 96 k-points, spin-polarised, light settings): 18 to 22 s each on 16 vCPUs (AMD EPYC), summing to 62 s.", "r²SCAN relaxation, 2 runs (9 atoms): 19 s (224 k-points, 6 steps) and 24 s (480 k-points, 5 steps) on 16 vCPUs (AMD EPYC).", "r²SCAN single point with band energies (9 atoms, 210 k-points, bands at 211 k-points): 23 s on 16 vCPUs (AMD EPYC).", "r²SCAN single point with density of states (9 atoms, 128 k-points, 1,024-point k-mesh for the density of states): 13 s on 16 vCPUs (AMD EPYC).", "r²SCAN+SOC single point with density of states (9 atoms, 128 k-points, 1,024-point k-mesh for the density of states): 39 s on 16 vCPUs (AMD EPYC).", "Together these used 64 vCPU-minutes."]}}